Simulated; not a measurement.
{"formula": "Pb2Bi2Se5", "space_group": "P-3m1", "property": "Seebeck coefficient against doping and temperature", "of": {"carriers": "holes"}, "method": {"name": "Boltzmann equation at a constant relaxation time, on HSE06's bands with spin–orbit coupling, as our own script fitted them to its levels and r²SCAN's", "program": "The DFT code and BoltzTraP2 26.3.1", "known_error": "In our tests on 16 doped crystals with gaps under 1 eV in r²SCAN, it missed 66 measured coefficients by 20 μV/K in the median, and nine in ten by under 70. Our checks add no k-points between the lines that a note describes, so a value can occasionally be off by several times what they show, above all where many bands cross near an edge, as in a supercell."}, "notes": ["Each mass is that of one parabolic band with as many holes and the same conductivity or Seebeck coefficient. Those are of the holes alone, and count the undoped crystal's own among them.", "The values without an axis are for grains of all orientations side by side.", "While one sign of carrier conducts, the coefficient depends on how the relaxation time changes with energy, and not on its length. The second set of values has scattering in proportion to the density of states, which in doped crystals missed measurements by more, nearly always falling short, and sometimes had the wrong sign.", "Doping only moves the Fermi level in the static crystal's bands, which is crude at 10²¹ per cm³. Phonon drag and polarons are left out, and whether the crystal can be so doped or so heated isn't calculated.", "The remaining notes are on the crystal's structure and ground state.", "The ground state's two gaps alone don't show whether spin–orbit coupling has inverted the bands.", "Without spin–orbit coupling, the gap in r²SCAN+rVV10 of a compound of Pb, Bi or Po can be far wider than the real one, as it is in PbTe and Bi₂Te₃.", "With spin–orbit coupling a gap in r²SCAN+rVV10 is usually too narrow, unless the bands are inverted, so it needn't be nearer the real one than the gap without."], "caution": "Some of these results are doubtful; see the notes after them.", "values": {"net_doping_per_cm3": [1e+18, 1e+19, 1e+20, 1e+21], "seebeck_coefficient_microvolt_per_K": {"300 K": [372, 221, 157, 60], "600 K": [242, 406, 251, 100], "900 K": [67, 273, 302, 131]}, "seebeck_coefficient_with_scattering_by_density_of_states_microvolt_per_K": {"300 K": [251, 81, 13, 16], "600 K": [-129, 180, 75, 32], "900 K": [-160, -103, 115, 49]}, "seebeck_coefficient_by_axis_microvolt_per_K": {"a": {"300 K": [370, 217, 146, 59], "600 K": [193, 392, 241, 100], "900 K": [9, 226, 294, 131]}, "c": {"300 K": [379, 238, 198, 62], "600 K": [452, 449, 280, 102], "900 K": [372, 437, 320, 132]}}, "conductivity_over_relaxation_time_1e18_per_ohm_m_s": {"300 K": [0.09, 0.81, 6.7, 59], "600 K": [0.14, 0.67, 6.2, 51], "900 K": [0.76, 0.9, 5.3, 43]}, "conductivity_over_relaxation_time_by_axis_1e18_per_ohm_m_s": {"a": {"300 K": [0.11, 0.99, 7.9, 60], "600 K": [0.17, 0.76, 6.9, 53], "900 K": [0.95, 1.1, 5.7, 45]}, "c": {"300 K": [0.05, 0.44, 4.3, 56], "600 K": [0.08, 0.48, 4.8, 47], "900 K": [0.36, 0.6, 4.4, 39]}}, "undoped_seebeck_coefficient_microvolt_per_K": {"300 K": -144, "600 K": -8, "900 K": 38}, "undoped_seebeck_coefficient_with_scattering_by_density_of_states_microvolt_per_K": {"300 K": -332, "600 K": -223, "900 K": -162}, "undoped_seebeck_coefficient_by_axis_microvolt_per_K": {"a": {"300 K": -169, "600 K": -57, "900 K": -17}, "c": {"300 K": 6, "600 K": 271, "900 K": 355}}, "undoped_conductivity_over_relaxation_time_1e18_per_ohm_m_s": {"300 K": 0.002, "600 K": 0.13, "900 K": 0.76}, "undoped_conductivity_over_relaxation_time_by_axis_1e18_per_ohm_m_s": {"a": {"300 K": 0.0026, "600 K": 0.17, "900 K": 0.97}, "c": {"300 K": 0.00089, "600 K": 0.06, "900 K": 0.34}}, "undoped_carriers_of_each_sign_per_cm3": {"300 K": 8100000000000000.0, "600 K": 7.7e+17, "900 K": 5.8e+18}, "fermi_level_below_the_valence_band_top_eV": {"300 K": [-0.03, 0.04, 0.13, 0.29], "600 K": [-0.15, -0.05, 0.08, 0.27], "900 K": [-0.21, -0.16, 0.01, 0.24]}, "conductivity_mass_in_electron_masses": {"300 K": [0.31, 0.35, 0.42, 0.48], "600 K": [0.42, 0.43, 0.46, 0.55], "900 K": [0.52, 0.52, 0.54, 0.65]}, "seebeck_mass_in_electron_masses": {"300 K": [0.39, 0.53, 1.4, 2.0], "600 K": [1.2, 1.3, 1.6, 1.8], "900 K": [1.6, 1.6, 1.7, 1.7]}, "highest_power_factor_over_relaxation_time_1e10_W_per_m_K2_s": {"300 K": 25, "600 K": 60, "900 K": 80}, "doping_at_that_power_factor_per_cm3": {"300 K": 4e+20, "600 K": 5e+20, "900 K": 6e+20}, "seebeck_coefficient_at_that_power_factor_microvolt_per_K": {"300 K": 94, "600 K": 146, "900 K": 168}, "with_a_coefficient_of_at_least_100_microvolt_per_K": {"highest_power_factor_over_relaxation_time_1e10_W_per_m_K2_s": {"300 K": 25}, "doping_at_that_power_factor_per_cm3": {"300 K": 4e+20}, "seebeck_coefficient_at_that_power_factor_microvolt_per_K": {"300 K": 101}}, "gap_of_these_bands_eV": 0.3}, "structure": {"cell": {"a": 4.223, "c": 16.877}, "sites": [["Pb", "2d", "1/3", "2/3", 0.1089], ["Bi", "2c", 0, 0, 0.3298], ["Se", "1a", 0, 0, 0], ["Se", "2d", "1/3", "2/3", 0.4186], ["Se", "2d", "1/3", "2/3", 0.7833]], "relaxed_in": "r²SCAN+rVV10", "starting_structure": "a calculated one from the Materials Project"}, "ground_state": {"method": "r²SCAN+rVV10", "program": "dft", "energy_above_hull_meV_per_atom": 3, "magnetic_order": "none"}, "notes_on_the_results": {"notes": ["The bands are r²SCAN's, corrected by a fit to HSE06's own levels at 34 k-points. Near the edges the fit misses a point that is left out of it by about 3 meV, on average.", "The bands have a gap of 0.30 eV, against a gap of 0.17 eV in r²SCAN with spin–orbit coupling. HSE06 was made self-consistent on a thin k-mesh, which can widen a narrow gap by about 0.05 eV.", "The sums count the calculated bands' states within 1.2 eV of the band edges, with BoltzTraP2's limit on the Fermi function's argument (fd._FD_XMAX) set to 60. For the second set, our script finds the mean squared velocity at each energy in bins of 0.005 meV, on up to eight randomly shifted k-meshes.", "BoltzTraP2 interpolated the bands from 1,475 k-points that symmetry leaves distinct, and misses further points near the edges by about 1 meV. The crystal's lattice planes lie up to 16.9 Å apart, so each k-point near a band edge was put on a line of 16 across the zone, at right angles to those planes. As a check, the sums were repeated with lines of half as many, and with a Fourier series that is smoother from one line to the next, and on a coarser mesh of the interpolated bands, each time with other random shifts. That changes the given tables of Seebeck coefficients and conductivities by 2% or less, with a coefficient's size taken as at least 86 μV/K and at most 500.", "The undoped crystal's own electrons and holes change the coefficient by 10 μV/K or more up to 10¹⁹ per cm³ at 600 K and up to 10¹⁹ at 900 K, and the second set's often at heavier doping and lower temperature too. Those values hang on the gap, and on giving electrons and holes the same relaxation time.", "The undoped values hang on the gap, and the coefficient above all on the assumption that electrons and holes have the same relaxation time. At 900 K the two sets disagree even in its sign, so the bands alone don't settle it. At 300 K they hold only for a perfect crystal, since a real one's defects can outnumber so few carriers.", "The highest power factor is sought among the dopings of 10¹⁷ to 10²¹ per cm³ that give the coefficient the carriers' own sign, and leave the Fermi level within 0.5 eV of the gap. At 300 K its coefficient is under 100 μV/K in size, so the carriers' own conduction of heat would leave a poor thermoelectric."]}, "run_times": {"this_property": ["r²SCAN single point, 2 runs (9 atoms): 4 s (36 k-points) and 9 s (225 k-points) on 4 vCPUs.", "r²SCAN single point with band energies, 2 runs (9 atoms, 144 k-points): 18 s (bands at 5 k-points) and 26 s (bands at 95 k-points) on 4 vCPUs (Intel Xeon).", "r²SCAN+SOC single point with band energies, 5 runs (9 atoms, 98 k-points): from 12 s (bands at 3 k-points) to 42 s (bands at 78 k-points) on 16 vCPUs (Intel Xeon), summing to 2.0 min.", "Gaussian-process model of a hybrid's correction to the bands, 3 runs: 1 to 2 s each on 4 vCPUs (AMD EPYC), summing to 4 s.", "HSE06+SOC single point with band energies, 2 runs (9 atoms, 16 k-points, light settings): 3.0 min (bands at 12 k-points) and 8.7 min (bands at 18 k-points) on 16 vCPUs (Intel Xeon).", "r²SCAN+SOC single point with band energies, 13 runs (9 atoms, 98 k-points): from 33 s to 90 s (both of those: bands at 103 k-points) on 16 vCPUs (Intel Xeon), summing to 10 min.", "BoltzTraP2, band interpolation and Boltzmann transport, 4 runs (9 atoms, 6 bands): from 28 s (743 irreducible k-points) to 53 s (1,475 irreducible k-points) on 4 vCPUs (AMD EPYC), summing to 2.8 min.", "Together these used 6.6 vCPU-hours."]}}